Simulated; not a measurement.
{"formula": "CsAsF4", "space_group": "P2_1", "property": "quasiparticle band gap", "method": {"name": "G₀W₀ from r²SCAN, without phonons or spin–orbit coupling, but for the values that name the coupling", "program": "dft", "known_error": "In our tests on 11 crystals to which it gave over 7 eV, G₀W₀ from r²SCAN missed the measured band gap by 0.45 eV on average and by up to 0.9, and was too wide in all five oxides and too narrow in three of four fluorides."}, "notes": ["For the gap with spin–orbit coupling, each band edge is moved as the coupling moves it in r²SCAN.", "Excitons absorb light below this gap: in our calculations on halides by 0.1 eV in a network with a narrow gap, as in PbI₂, and by 0.5 to 2.3 eV where the gap is wide or the complexes are separate, as in NaCl, LiF and Cs₂TiBr₆.", "The DFT code gives the quasiparticle levels, and our own scripts extrapolate them in plane waves and k-points and interpolate them onto a denser mesh of k-points.", "Coordinates of k are in the reciprocal axes of the conventional cell."], "structure": {"cell": {"a": 6.611, "b": 4.809, "c": 8.495, "beta": 111.87}, "sites": [["Cs", "2a", 0.0985, 0, 0.282], ["As", "2a", 0.4565, 1.0081, 0.8086], ["F", "2a", 0.1544, -0.0049, 0.6623], ["F", "2a", 0.233, 0.4756, 0.0892], ["F", "2a", 0.4529, 0.6437, 0.7804], ["F", "2a", 0.4963, 0.586, 0.3769]], "relaxed_in": "r²SCAN", "starting_structure": "a measured one from the Crystallography Open Database"}, "values": {"band_gap_eV": 8.67, "gap_type": "indirect, but nearly direct", "valence_top_at": "near k = (0.5, 0.3, 0)", "conduction_bottom_at": "near k = (0, 0.4, 0.5)", "least_direct_gap_eV": 8.69, "least_direct_gap_at": "near k = (0, 0.39, 0.5)", "numerical_error_eV": 0.09, "quasiparticle_weight_at_valence_top": 0.82, "quasiparticle_weight_at_conduction_bottom": 0.86, "gap_between_the_same_states_in_r²SCAN_eV": 5.23, "gap_between_the_same_states_with_bare_exchange_eV": 14.0, "band_gap_with_spin_orbit_eV": 8.66, "least_direct_gap_with_spin_orbit_eV": 8.67}, "ground_state": {"method": "r²SCAN", "program": "dft", "energy_above_hull_meV_per_atom": 0, "band_gap_eV": 5.23, "magnetic_order": "none"}, "notes_on_the_results": {"notes": ["Other k-points, in another valley or along a flat band, lie so near an edge in energy that whether the gap is direct is too close to tell. Taken at face value, the valence band is about as high at a point near k = (0.1, 0.3, 0.1) as at a point near k = (0.5, 0.3, 0).", "On 32 k-points, with the screening and the empty bands cut off at 100 eV, G₀W₀'s gap is an unconverged 8.31 eV. Extrapolating the mesh, from 12 and 32 points, changes that by −0.01 eV. Extrapolating the basis, by runs with harder PAW files and cutoffs of up to 260 eV on a coarser mesh, and by a remainder that is fitted to higher cutoffs in small cells, changes it by +0.37 eV. An edge lies between the mesh's points, where the correction is interpolated. The numerical error is about ±0.09 eV, mostly from the basis.", "Leaving out phonons usually makes so wide a gap wider than the real one, but G₀W₀ itself can fall short here, and the two errors then partly cancel: against measured gaps with the phonons' narrowing removed, G₀W₀ from r²SCAN was 0.3 eV too narrow in MgO and 0.9 in LiF.", "Spin–orbit coupling changes r²SCAN's gap by under 0.02 eV."]}, "run_times": {"this_property": ["G₀W₀@r²SCAN quasiparticle energies with their ground state, 4 runs (12 atoms): from 10 s (2 k-points, 621 bands, 100 eV screening cutoff) to 60 s (2 k-points, 1,258 bands, 165 eV screening cutoff) on 4 vCPUs (Intel Xeon), summing to 2.5 min.", "G₀W₀@r²SCAN quasiparticle energies with their ground state, 2 runs (12 atoms): 25 s (2 k-points, 2,438 bands, 260 eV screening cutoff) and 31 s (32 k-points, 621 bands, 100 eV screening cutoff) on 16 vCPUs (AMD EPYC).", "r²SCAN single point with band energies, 2 runs (12 atoms, 36 k-points): 14 s (bands at 2 k-points) and 17 s (bands at 12 k-points) on 4 vCPUs (Intel Xeon).", "r²SCAN+SOC single point with band energies (12 atoms, 36 k-points, with a search for the band edges over many further k-points): 10 s on 16 vCPUs (AMD EPYC).", "Together these used 30 vCPU-minutes."]}}